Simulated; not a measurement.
{"formula": "Ca2GeS4", "space_group": "Fddd", "property": "spin–orbit splittings at the band edges", "method": {"name": "r²SCAN with spin–orbit coupling", "program": "dft", "known_error": "In our tests on 11 semiconductors with no atom heavier than tellurium, r²SCAN's split-off energies were typically 5% under the measured ones (in Carrier and Wei, arXiv:cond-mat/0403409), while its gaps are usually too narrow, and its spin splittings have had only one test against measurement (Sakano et al., arXiv:1205.3005)."}, "notes": ["The bands, and so the gap, were made self-consistent with spin–orbit coupling, with no atom moved.", "The crystal has an inversion, which with time reversal keeps every level twofold, so no band's spins are split.", "Coordinates of k are in the reciprocal axes of the conventional cell.", "The remaining notes are on the crystal's structure and ground state.", "The gap in r²SCAN+rVV10 is typically 20 to 30% too narrow, by our tests."], "caution": "The crystal's structure or ground state is in some doubt; see the notes after the results.", "structure": {"origin_choice": 2, "cell": {"a": 7.536, "b": 12.172, "c": 15.068}, "sites": [["Ca", "16f", 0.125, 0.4278, 0.125], ["Ge", "8a", 0.125, 0.125, 0.125], ["S", "32h", 0.0417, 0.2592, 0.4514]], "relaxed_in": "r²SCAN+rVV10", "starting_structure": "a calculated one from the Alexandria database"}, "values": {"r²SCAN_gap_without_the_coupling_eV": 2.43, "r²SCAN_gap_with_the_coupling_eV": 2.44, "valence_top_at": "near k = (0.01, 0.46, 0.01)", "conduction_bottom_at": "Γ", "valence_spin_splitting_meV": 0, "valence_spin_splitting_coefficient_α_eV_Å": 0, "conduction_spin_splitting_meV": 0, "conduction_spin_splitting_coefficient_α_eV_Å": 0}, "ground_state": {"method": "r²SCAN+rVV10", "program": "dft", "energy_above_hull_meV_per_atom": 53, "magnetic_order": "none"}, "notes_on_the_results": {"notes": ["Without the coupling, neither edge is a threefold level that lies clear of the other bands, so no split-off energy is given.", "The remaining notes are on the crystal's structure and ground state.", "The crystal lies 53 meV per atom above another structure of this formula, one from the Materials Project in space group Pnma."]}, "run_times": {"this_property": ["r²SCAN single point, 2 runs (14 atoms): 10 s (32 k-points) and 15 s (108 k-points) on 4 vCPUs (AMD EPYC).", "r²SCAN single point with band energies (14 atoms, 32 k-points, bands at 65 k-points): 11 s on 16 vCPUs (AMD EPYC).", "r²SCAN single point with band energies (14 atoms, 32 k-points, bands at 12 k-points): 15 s on 4 vCPUs (AMD EPYC).", "r²SCAN+SOC single point with band energies (14 atoms, 32 k-points, with a search for the band edges over many further k-points): 20 s on 16 vCPUs (AMD EPYC).", "Together these used 11 vCPU-minutes."]}}